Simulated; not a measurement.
{"formula": "RbIO3", "space_group": "R3m", "property": "dielectric response", "method": {"name": "r²SCAN perturbation theory, at 0 K", "program": "dft", "known_error": "In our tests against measurements, in r²SCAN, electronic permittivities of main-group and closed-shell compounds were typically 4% too high (65 crystals), and static ones under 20 were 4% off (85, mostly measured at room temperature)."}, "notes": ["The indices and the reflectance, at normal incidence, hold well below the gap and above the vibrations, and the polarisability is by Clausius and Mossotti's relation. A single permittivity is a mean over directions, and the single index and the reflectance follow from the mean electronic permittivity. The principal indices are listed lowest first, and the birefringence is their spread.", "Tensors have x along a and y in the plane of a and b, and a Born tensor is that of the atom at its site's listed position, with a row for each direction of the field.", "The listed frequencies are harmonic, at Γ and transverse, with each degenerate set given once. Stability away from Γ wasn't calculated.", "The static permittivity is for a cell that keeps its shape, so it leaves out any part from a piezoelectric strain.", "The values leave out spin–orbit coupling.", "The remaining notes are on the crystal's structure and ground state.", "The gap in r²SCAN is typically 20 to 30% too narrow, by our tests.", "With spin–orbit coupling a gap in r²SCAN is usually too narrow, so it needn't be nearer the real one than the gap without."], "structure": {"cell": {"a": 6.404, "c": 7.915}, "sites": [["Rb", "3a", 0, 0, 0], ["I", "3a", 0, 0, 0.4878], ["O", "9b", 0.1445, 0.8555, 0.3796]], "relaxed_in": "r²SCAN", "starting_structure": "a calculated one from the Materials Project"}, "values": {"static_permittivity": 7.47, "electronic_permittivity": 3.31, "ionic_permittivity": 4.15, "refractive_index": 1.82, "principal_refractive_indices": [1.731, 1.864, 1.864], "birefringence": 0.133, "reflectance_below_the_gap": 0.085, "electronic_polarisability_Å3_per_formula_unit": 9.74, "static_permittivity_tensor": [[7.95, 0, 0], [0, 7.95, 0], [0, 0, 6.5]], "electronic_permittivity_tensor": [[3.47, 0, 0], [0, 3.47, 0], [0, 0, 3.0]], "born_charges_e": [{"site": "Rb", "mean": 1.26, "tensor": [[1.27, 0, 0], [0, 1.27, 0], [0, 0, 1.23]]}, {"site": "I", "mean": 3.58, "tensor": [[4.0, 0, 0], [0, 4.0, 0], [0, 0, 2.73]]}, {"site": "O", "mean": -1.61, "tensor": [[-2.15, 0.69, 0.95], [0.69, -1.36, -0.55], [0.35, -0.2, -1.32]]}], "infrared_active_frequencies_cm-1": [78, 79, 160, 295, 336, 721, 754], "permittivity_that_each_adds": [0.82, 1.93, 0.24, 0.25, 0.28, 0.57, 0.07], "other_optical_frequencies_cm-1": [123], "highest_polar_longitudinal_frequency_cm-1": 807}, "ground_state": {"method": "r²SCAN", "program": "dft", "energy_above_hull_meV_per_atom": 0, "magnetic_order": "none"}, "notes_on_the_results": {"notes": ["Of the 4.15 that the ions add to the mean permittivity, 1.93 comes from the vibration at 79 cm⁻¹ (kinetic energy 67% Rb, 21% I and 12% O), 0.82 from that at 78 cm⁻¹ (67% Rb and 23% I) and 0.57 from that at 721 cm⁻¹ (87% O and 13% I). The polar vibrations' mean frequency, weighted by what each adds and taken over inverse squares, is 95 cm⁻¹.", "The lowest optical vibration's kinetic energy is 67% Rb and 23% I, and the highest one's 92% O."]}, "run_times": {"this_property": ["r²SCAN DFPT Γ-point phonons, permittivity and Born charges with their ground state (5 atoms, 108 k-points, further k-points of its own for the field's response): 21 s on 4 vCPUs (AMD EPYC)."]}}